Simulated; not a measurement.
{"material": "A free film of rutile (P4₂/mnm) SnO2 with (001) faces, 3 layers of cations thick, at its crystal's own lattice, bare", "series": ["A free film of rutile (P4₂/mnm) SnO2 with (001) faces, at its crystal's own lattice, bare. What changes is the thickness.", "A free film of a compound in the phase rutile (P4₂/mnm) with (001) faces, 3 layers of cations thick, at its crystal's own lattice, bare. What changes is the compound."], "method": "Plane-wave PAW DFT in VASP 6.6.1, with static nuclei and a 600 eV cutoff, on a neutral periodic film of Sn3O6 with 14 Å of vacuum and a dipole correction. It was cut from the crystal's r²SCAN+rVV10 structure (indexed on a cell of 4.748, 4.748 and 3.201 Å at 90.0°, 90.0° and 90.0°), with a face of 4.748 × 4.748 Å at 90.0°. Energies are on a 2×4 k-mesh that is shifted off Γ. Levels are on a 4×4 one with Γ, which can miss a band's edge, and so are HSE06's energies, as differences from r²SCAN+rVV10's. One-shot HSE06 is HSE06's energy and levels on r²SCAN+rVV10's orbitals, without self-consistency. There is no vibrational energy, substrate or electrode. The learned potential PET-MAD, with an electrostatic term of ours, relaxed 165 arrangements of a face on 1 cut between the layers of cations, with the inside held, and then 10 whole films. It also relaxed 2 starts made from the forms that like films take at another thickness or strain, in a smaller cell or in a like compound. With steps from PET-MAD, r²SCAN+rVV10 relaxed 1 structure. No larger cell was searched, and no other phase unless this film or a like one fell into it. Every atom was free, with no symmetry. The other functionals' values are single points on that structure and on its crystal's. By our own marks, a film keeps its phase if at most a twentieth of its middle layers' bonds break, as few are new, and as vectors they lie within 0.35 Å of the crystal's on average. A bond that moves by over 1.2 Å counts as broken.", "known_errors": ["r²SCAN+rVV10's bare surface energies, as means over Wulff shapes, against 17 measured on oxides, nearly all by calorimetry on powders: 28% off on average (our mark is 25%), and 7 are too large in size; the changes between them are 79% off (mark 50%), and 37 of 49 go the right way. This missed our marks. The measurements disagree too: monoclinic ZrO2 has 3.45 J/m² by its heat of solution (Radha et al., 2009), and 1.93 by that of adsorbing water (Drazin and Castro, 2015).", "r²SCAN+rVV10's shifts of the outer atoms, against 18 from diffraction on TiO2, Al2O3, MgO and ZnO: 64% off on average (our mark is 40%), and 12 are too large in size; 16 of 18 have the right sign. This missed our marks.", "The crystals' ionisation energies in HSE06, one-shot or self-consistent, against 9 from photoemission on oxides and GaN: 7% off on average (our mark is 10%), and 3 are too large in size; the changes between them are 71% off (mark 50%), and 24 of 27 go the right way. This missed our marks.", "A search with twice the effort, from another seed, found a lower form, by over 0.02 J/m², in 0 of 40 bare films that keep their phase. The largest gain was 0.00 J/m², or 0% of their mean surface energy.", "The records give the forms so found, but a film with no such start may have missed as much.", "In PBEsol, Quantum ESPRESSO's energies for each area differ from VASP's by 1.1% on average, in 82 of our bare films.", "On average over the 16 of our bare SnO2 films that had both, one-shot HSE06 differs from self-consistent HSE06 by 1.1% in the energy for each area, +0.05 eV (+0.6%) in the ionisation energy and +0.01 eV (+0.5%) in the gap."], "thickness_at_the_crystal's_density_nm": 0.48, "r²SCAN+rVV10_phase": "Of the 6 bonds that its middle has as cut, it has broken 0, and it has made 0 new. As vectors they lie 0.10 Å from the crystal's. The coordination there is 5.5. So it keeps its phase.", "energies": {"about": "The film's energy over that of its crystal, for the area of its two faces, so it's their mean.", "surface_energy_J_per_m2": {"r²SCAN+rVV10": 2.493, "r²SCAN": 2.302, "PBEsol": 2.14, "LDA": 2.399, "one-shot HSE06": 2.23, "HSE06": 2.209, "spread_as_percent_of_the_main_value": 14}, "the_compound's_usual_phase": "rutile (P4₂/mnm)", "the_film's_energy_over_that_phase's_crystal_meV_per_cation": {"r²SCAN+rVV10": 2338.4, "r²SCAN": 2159.2, "PBEsol": 2007.6, "LDA": 2249.8, "one-shot HSE06": 2091.8, "HSE06": 2072.2}}, "r²SCAN+rVV10_stress": {"about": "The film's stress beyond its crystal's, as the mean of its two faces. It's positive where a face would shrink, and x is along the cell's first axis.", "surface_stress_N_per_m": {"xx": 2.68, "yy": 2.68, "xy": 3.07}}, "levels_eV": {"the_top's_vacuum_over_the_bottom's": {"r²SCAN+rVV10": 0.0, "r²SCAN": 0.0, "PBEsol": 0.0, "LDA": 0.0, "HSE06": 0.0}, "about_the_edges": "Against the vacuum beside each face. The film's own edges are its last filled and first empty levels, wherever in the film they lie. The crystal's edges are those of the bulk, placed by the mean potential at the middle layers' cations, so they leave out surface states and confinement.", "the_film's_own_edges": {"r²SCAN+rVV10": {"top": {"ionisation_energy": 6.48, "electron_affinity": 5.51}, "bottom": {"ionisation_energy": 6.48, "electron_affinity": 5.51}, "gap": 0.97}, "one-shot HSE06": {"top": {"ionisation_energy": 7.37, "electron_affinity": 5.3}, "bottom": {"ionisation_energy": 7.37, "electron_affinity": 5.3}, "gap": 2.07}, "HSE06": {"top": {"ionisation_energy": 7.25, "electron_affinity": 5.2}, "bottom": {"ionisation_energy": 7.25, "electron_affinity": 5.2}, "gap": 2.05}}, "the_crystal's_edges": {"r²SCAN+rVV10": {"top": {"ionisation_energy": 6.91, "electron_affinity": 5.14}, "bottom": {"ionisation_energy": 6.91, "electron_affinity": 5.14}, "gap": 1.78}, "one-shot HSE06": {"top": {"ionisation_energy": 7.77, "electron_affinity": 4.91}, "bottom": {"ionisation_energy": 7.77, "electron_affinity": 4.9}, "gap": 2.87}, "HSE06": {"top": {"ionisation_energy": 7.7, "electron_affinity": 4.82}, "bottom": {"ionisation_energy": 7.7, "electron_affinity": 4.82}, "gap": 2.88}}}, "r²SCAN+rVV10_structure": {"about": "Coordinations are Hoppe's effective ones, with their weighted bond lengths. An anion's charge is Bader's, with its hydrogens'. A face's anions are those down to 1.2 Å under its outer layer of cations.", "space_group_within_0.05_A": "Cmmm", "its_cut_leaves_two_like_faces": true, "the_crystal": {"coordination": 6.0, "bond_A": 2.061, "bader_charge_e": 2.6, "anions": ["4 O on 3 cations at 2.06 Å, -1.30 e"]}, "layers_of_cations_from_the_top": {"coordination": [3.9, 5.5, 3.9], "bond_A": [1.984, 2.099, 1.984], "bader_charge_e": [2.31, 2.55, 2.31]}, "spacings_between_them_A": [1.504, 1.504], "their_changes_from_the_crystal's_percent": [-6.0, -6.0], "each_face's_anions_and_any_foreign_ones_inside": {"top": ["2 O on 2 cations at 2.07 Å, -1.15 e"], "bottom": ["2 O on 2 cations at 2.07 Å, -1.15 e"]}, "cell_A": [[4.748, 0.0, 0.0], [0.0, 4.748, 0.0], [0.0, 0.0, 17.4]], "fractional_positions": {"O": "0.7122 0.7096 0.5965; 0.2898 0.2873 0.5965; 0.7973 0.2020 0.5000; 0.2045 0.7948 0.5000; 0.2897 0.2872 0.4035; 0.7121 0.7095 0.4035", "Sn": "0.0009 0.9985 0.5865; 0.5009 0.4985 0.5000; 0.0009 0.9984 0.4135"}}, "run_times": ["a crystal's r²SCAN+rVV10 relaxation in VASP, with steps from PET-MAD (6 atoms): 398 s on 16 vCPUs (AMD EPYC).", "a search of the faces with the learned potential PET-MAD, 2 runs (9 atoms): 68 to 73 s each on 16 vCPUs (AMD EPYC, Intel Xeon).", "a film's r²SCAN+rVV10 relaxation in VASP, with steps from PET-MAD (9 atoms): 281 s on 8 vCPUs (Intel Xeon).", "relaxations with the learned potential PET-MAD (9 atoms): 21 s on 8 vCPUs (AMD EPYC).", "a film's single points in VASP, in r²SCAN+rVV10, r²SCAN, PBEsol and the LDA, with Bader's charges by critic2 (9 atoms): 267 s on 8 vCPUs (Intel Xeon).", "a film's one-shot HSE06 single point in VASP, after one in r²SCAN+rVV10 (9 atoms): 126 s on 16 vCPUs (AMD EPYC).", "a film's HSE06 single point in VASP, after one in r²SCAN+rVV10 (9 atoms): 1,076 s on 16 vCPUs (AMD EPYC).", "a crystal's single points in VASP, in r²SCAN+rVV10, r²SCAN, PBEsol and the LDA, with Bader's charges by critic2 (6 atoms): 355 s on 8 vCPUs (AMD EPYC).", "a crystal's one-shot HSE06 single point in VASP, after one in r²SCAN+rVV10 (6 atoms): 417 s on 8 vCPUs (AMD EPYC).", "a crystal's HSE06 single point in VASP, after one in r²SCAN+rVV10, 2 runs (6 atoms): 7,288 to 9,553 s each on 32 vCPUs (AMD EPYC).", "a crystal's single points in VASP, in r²SCAN+rVV10, r²SCAN, PBEsol and the LDA, with Bader's charges by critic2 (6 atoms): 265 s on 16 vCPUs (Intel Xeon).", "a crystal's one-shot HSE06 single point in VASP, after one in r²SCAN+rVV10 (6 atoms): 343 s on 16 vCPUs (AMD EPYC)."]}